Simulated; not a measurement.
{"formula": "TiRhSb", "space_group": "F-43m", "property": "refractive index and optical absorption", "method": {"name": "r²SCAN by independent particles, moved to HSE06's gap, without excitons, local fields, phonons or spin–orbit coupling", "program": "dft", "known_error": "In our tests on 54 crystals with direct gaps over 1.2 eV, it missed the refractive index measured below the gap by 3% on average, while Abbe numbers were about a quarter too high, and absorption near the edge was often only half the measured."}, "notes": ["If p, d or f levels of Sb form a band edge, spin–orbit coupling mixes them, which can brighten a weak or forbidden transition, though not one that parity forbids.", "The onsets share the error of HSE06's gap. In our tests on 13 compounds of Ru, Rh or Os without moments, to which it gave under 2.3 eV, HSE06's gap was always wider than the measured one, by 0.35 eV on average.", "Coordinates of k are in the reciprocal axes of the conventional cell."], "caution": "Some of these results are doubtful; see the notes after them.", "structure": {"cell": {"a": 6.105}, "sites": [["Ti", "4a", 0, 0, 0], ["Rh", "4c", 0.25, 0.25, 0.25], ["Sb", "4b", 0.5, 0.5, 0.5]], "relaxed_in": "r²SCAN", "starting_structure": "a calculated one from the Materials Cloud three-dimensional crystals database, as copied in the data set Massive Atomic Diversity"}, "values": {"refractive_index_at_long_wavelengths": 3.92, "electronic_permittivity": 15.4, "refractive_index_at_589_nm": 4.97, "abbe_number": null, "onset_of_direct_absorption_at_1_per_μm_eV": 2.39, "onset_above_band_gap_eV": 0.91, "onset_of_direct_absorption_at_10_per_μm_eV": 2.45, "direct_absorption_at_589_nm_per_μm": 0, "efficiency_of_an_ideal_solar_cell_0.5_μm_thick_by_direct_absorption_percent": 8.0}, "ground_state": {"method": "r²SCAN", "program": "dft", "energy_above_hull_meV_per_atom": 0, "magnetic_order": "none"}, "notes_on_the_results": {"notes": ["Every transition is moved up by 0.55 eV, which makes the least direct gap 2.39 eV, as in HSE06. The band gap in HSE06 is 1.48 eV, and without phonons nothing is absorbed between the two.", "The transition across r²SCAN's least direct gap, at a point near k = (0.3, 0.3, 0), is weak: its Kane energy 2|p|²/m is 0.03 eV, as a mean over polarisations. The first transition at that point whose mean Kane energy is 1 eV or more lies 1.58 eV higher. But absorption is strong just above that gap, so the transition across the least direct gap doesn't describe the edge.", "Up to 9 eV, the mean ε₂, smoothed, has peaks of 39 at 2.9 eV, 26 at 4.4 eV and 11 at 6.4 eV.", "The index rises by 2.2864 from 656 to 486 nm, for an Abbe number of 1.7, which doesn't count, since the crystal absorbs at or near those wavelengths.", "Sunlight (AM1.5G) offers 29.6 mA/cm² above the band gap of 1.48 eV, of which a film 500 nm thick on a mirror, with no reflection at its front, absorbs 7.6. With only the radiative loss of a perfect absorber with that gap, a film's efficiency would be 8.0%. That counts only direct absorption. With so indirect a gap a real film also absorbs with a phonon's help, as silicon does, and could be far more efficient.", "Spin–orbit coupling, which is left out, narrows the band gap by 0.05 eV, but hardly changes the least direct one.", "The remaining notes are on the crystal's structure and ground state.", "Without spin–orbit coupling, a narrow gap in r²SCAN of a compound of Sb, Te, Hg or Tl can be too wide as well as too narrow."]}, "run_times": {"this_property": ["HSE06 single point with band energies (3 atoms, 7×7×7 k-mesh, bands at 3 k-points): 41 s on 16 vCPUs (AMD EPYC).", "r²SCAN single point with independent-particle optics, 2 runs (3 atoms, 8×8×8 k-mesh): 6 s (1 k-point for the optics, 16 empty bands) and 12 s (22 empty bands) on 4 vCPUs.", "Together these used 12 vCPU-minutes."]}}